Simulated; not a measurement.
{"formula": "ZnFeGeO4", "space_group": "P4_122", "property": "orbital make-up of the electronic states", "method": {"name": "r²SCAN+U (U = 2.5 eV on Fe), with Löwdin's projections of the states", "program": "our DFT code", "known_error": "In our tests on eleven compounds of Cr to Ni, VASP's U, which acts on other orbitals than our DFT code's, gave the d states 1 to 9 points more of the valence edge, in one made the lowest empty state another band's, and moved the d states' centre up by up to 0.4 eV and the anion's p down by up to 0.6 in the five where those were compared, while another choice of orbitals often changes a share by 10 to 60% of itself."}, "notes": ["Our DFT code projects the states on free atoms' orbitals, made orthogonal by Löwdin's method, and our own script averages over energy, so counts and shares are approximate.", "A shell's centre is the mean energy of the middle 80% of its filled states, over all its element's atoms, and its marks are the means around their 10% and 90% points. Its count includes its share of the bonds, so a formally empty shell has one too.", "What a shell has below the lowest energy that is counted, as in the 2s bands of N, O and F, is left out, so its count can be short.", "In our tests against measurement (in arXiv:1505.05245 and arXiv:2007.11150), r²SCAN put the d states of Zn and Cd 1.6 to 3.2 eV too high.", "Energies are from the valence-band top, and states are counted down to −12 eV, or −17 for Zn 3d and Ge 4s. A shell may have gaps between its marks, so its centre is a mean and needn't be a level. Weight in a distant band can pull a mark far out, and the centre too.", "The U lowers the filled states of the shell that it acts on and raises the empty ones, so these figures depend on its size.", "The shares of the highest filled and the lowest empty state are means over any states that are degenerate with them. Those within 0.3 eV can differ, since a flatter band nearby can outweigh that state.", "The remaining notes are on the crystal's structure and ground state.", "In our tests on oxides, the gap in r²SCAN with a U missed measured ones by 0.5 eV on average, and was about as often too wide as too narrow.", "r²SCAN+U can choose the wrong magnetic order, or give one to a crystal that really has none."], "caution": "Some of these results are doubtful; see the notes after them.", "structure": {"cell": {"a": 6.018, "c": 8.158}, "sites": [["Zn", "4c", 0.2525, 0.2525, 0.375], ["Fe", "4a", 0, 0.2458, 0], ["Ge", "4b", 0.5, 0.2487, 0], ["O", "8d", 0.0327, 0.2754, 0.7446], ["O", "8d", 0.2737, 0.4793, 0.9826]], "relaxed_in": "r²SCAN+U (U = 2.5 eV on Fe)", "starting_structure": "a calculated one from the Open Quantum Materials Database"}, "values": {"filled_shells": {"Zn 3d": {"electrons_per_atom": 9.9, "centre_eV": -6.04, "lower_mark_eV": -7.1, "upper_mark_eV": -4.0}, "Fe 3d": {"electrons_per_atom": 6.2, "centre_eV": -3.2, "lower_mark_eV": -6.1, "upper_mark_eV": -0.2}, "Ge 4s": {"electrons_per_atom": 0.6, "centre_eV": -9.36, "lower_mark_eV": -10.1, "upper_mark_eV": -6.0}, "Ge 4p": {"electrons_per_atom": 0.9, "centre_eV": -6.52, "lower_mark_eV": -7.9, "upper_mark_eV": -4.1}, "O 2p": {"electrons_per_atom": 5.2, "centre_eV": -4.63, "lower_mark_eV": -7.8, "upper_mark_eV": -2.3}}, "shares_within_0.3_eV_of_the_valence_band_top_percent": {"Fe 3d": 91, "O 2p": 6, "Ge 4s": 1, "the rest": 2}, "shares_within_0.3_eV_of_the_conduction_band_bottom_percent": {"Ge 4s": 15, "O 2p": 7, "Fe 3d": 1, "the rest": 76}, "shares_of_the_highest_filled_state_percent": {"Fe 3d": 92, "O 2p": 6, "the rest": 1}, "shares_of_the_lowest_empty_state_percent": {"Ge 4s": 15, "O 2p": 3, "Fe 3d": 2, "the rest": 80}}, "ground_state": {"method": "r²SCAN+U", "program": "our DFT code", "energy_above_hull_meV_per_atom": 6, "magnetic_order": "antiferromagnetic"}, "notes_on_the_results": {"notes": ["The rest of the states lies in shells that aren't named, such as most elements' outer s, or in no orbital, as between the atoms. At the conduction-band bottom it is so large that the named shells are a poor description. Most metals' empty p shells aren't projected on, so their neighbours' counts and shares take in part of that weight.", "The remaining notes are on the crystal's structure and ground state.", "The electrons with a U may settle in several states, and this is the lowest that a search found in this cell."]}, "run_times": {"this_property": ["Our DFT code, r²SCAN+U single point with density of states (56 atoms, 3×3×3 k-mesh, 7×7×7 k-mesh for the density of states, spin-polarised): 5.4 min on 16 vCPUs (Intel Xeon)."]}}